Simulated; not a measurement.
{"material": "amorphous Sb₂₀Ge₁₄Se₅₀S₁₆", "nominal_atomic_percent": {"Ge": 14.0, "S": 16.0, "Sb": 20.0, "Se": 50.0}, "how_its_cells_were_made": "A learned potential (a NEP) cooled 6 melts of about 100 atoms (starting temperature 1200 K) at 0.7 K/ps, under 0.3 GPa, and another, PET-MAD, annealed them. VASP, in r²SCAN+rVV10 without spin, then relaxed each glass's atoms and volume at 0 K. The melts were cooled under a load, which was chosen to bring six trial glasses near their measured densities. So fast a quench leaves more disorder than a real glass has, and the composition may really crystallise or unmix.", "cell": "Number 3 of 6. One cell's values scatter about the glass's.", "atoms_in_the_cell": {"Ge": 14, "S": 16, "Sb": 20, "Se": 50}, "structure": {"method": "A learned potential's quench, last relaxed in r²SCAN+rVV10 by our DFT code.", "cubic_cell_side_angstrom": 14.486, "positions_angstrom": {"Ge": [[7.27, 12.19, 6.17], [1.12, 6.22, 10.91], [6.92, 5.75, 8.5], [14.35, 3.22, 0.39], [5.31, 14.07, 3.81], [2.2, 12.52, 2.29], [6.34, 11.7, 9.6], [12.02, 3.86, 2.32], [13.31, 11.8, 1.76], [13.03, 9.44, 4.4], [3.07, 12.48, 10.68], [7.53, 6.78, 11.33], [14.05, 7.73, 13.0], [9.45, 10.78, 8.55]], "S": [[7.67, 2.8, 14.19], [13.75, 7.5, 10.8], [4.15, 3.12, 8.24], [3.09, 12.63, 8.44], [13.98, 9.75, 2.4], [5.43, 9.86, 8.76], [6.6, 14.09, 2.01], [4.51, 0.91, 13.68], [13.76, 3.49, 12.77], [8.16, 7.47, 9.31], [1.32, 6.29, 13.18], [0.49, 13.04, 0.9], [1.4, 12.09, 4.33], [12.13, 7.34, 14.16], [1.85, 2.29, 0.65], [6.87, 13.31, 8.08]], "Sb": [[3.01, 2.75, 13.0], [5.67, 3.05, 1.16], [10.51, 7.6, 5.8], [2.78, 8.85, 14.35], [9.24, 2.91, 9.17], [2.24, 4.74, 8.01], [8.52, 12.63, 2.48], [0.48, 14.15, 9.23], [3.0, 10.11, 8.46], [4.37, 6.04, 5.07], [12.56, 11.44, 7.57], [6.62, 1.36, 12.45], [8.66, 4.58, 3.64], [3.62, 1.42, 6.52], [12.75, 3.35, 8.4], [14.48, 14.15, 4.33], [13.01, 1.09, 12.67], [13.96, 5.1, 5.18], [9.71, 0.42, 0.08], [2.67, 8.96, 3.71]], "Se": [[4.53, 4.64, 13.94], [10.82, 10.11, 4.89], [5.13, 8.31, 4.08], [8.53, 9.25, 0.95], [5.3, 6.98, 7.32], [6.23, 8.44, 12.47], [6.82, 7.84, 0.18], [3.0, 6.83, 9.68], [10.01, 4.65, 1.4], [11.15, 4.42, 10.13], [8.33, 10.91, 10.6], [2.2, 7.26, 1.81], [2.32, 2.89, 4.84], [10.54, 1.86, 12.6], [12.42, 7.14, 3.98], [8.53, 7.11, 4.2], [7.78, 13.71, 13.27], [0.42, 9.82, 13.75], [13.41, 13.93, 6.64], [10.73, 1.99, 7.31], [1.61, 14.0, 11.69], [10.4, 12.86, 8.03], [13.93, 5.17, 1.66], [1.99, 7.13, 5.56], [0.57, 2.73, 6.53], [11.21, 13.03, 13.38], [5.3, 12.78, 11.43], [12.29, 12.97, 3.52], [6.31, 4.85, 10.65], [8.89, 13.39, 4.94], [2.4, 10.22, 10.96], [11.62, 11.16, 0.23], [8.07, 10.01, 6.72], [10.56, 8.0, 12.78], [0.84, 4.0, 10.1], [5.23, 11.96, 4.95], [8.22, 4.32, 7.21], [12.76, 0.84, 10.1], [9.36, 5.93, 12.58], [11.75, 3.66, 4.65], [6.48, 5.23, 2.35], [13.05, 5.88, 7.43], [3.3, 0.12, 2.64], [11.32, 9.38, 8.75], [14.31, 9.77, 6.36], [12.82, 1.75, 1.49], [14.0, 11.75, 9.64], [7.33, 10.37, 2.71], [5.86, 1.45, 5.17], [3.69, 10.92, 1.38]]}}, "density": {"method": "The volume that VASP's r²SCAN+rVV10 gave after the learned potential's quench.", "known_error": "It was about 4% under the measured density in 32 chalcogenide glasses and films.", "g_per_cm3": 4.32}, "thermal_conductivity": {"method": "Calculated by the harmonic theory of Allen and Feldman, in r²SCAN+rVV10 without spin, by our plane-wave PAW DFT code. That relaxed the cell's atoms again at its volume, to 0.003 eV/Å, and found its force constants by perturbation theory, at 300 eV and Γ. They were interpolated to 4×4×4 wavevectors, with the long-ranged forces of the Born charges. A mode's diffusivity sums its couplings to the others by the heat flux, and we gave that sum's delta function a Gaussian's standard deviation of 0.4 meV, which is four spacings of the lower half of the modes. The modes have Bose–Einstein statistics, and the structure is frozen at every temperature. Anharmonicity, the long free paths of sound waves, any electrons' heat and a film's interfaces are left out.", "known_error": "It usually reads low, and it failed its check on changes. For about 35 chalcogenide glasses and films at room temperature, it gave a median of about 0.75 of the measured value, and 0.6 to 1.15 for eight in ten. Most bulk selenides read about 0.7, as did Ge₂Sb₂Te₅, the best-measured film, while one laboratory's films and two Te-rich glasses mostly read high. It followed the changes among bulk Ge–Ga–Se glasses, but among like tellurides it did worse than assuming none. Other temperatures are unchecked, and many such glasses soften or crystallise below 600 K.", "at_300_k_w_per_m_k": 0.146, "along_x_y_and_z_at_300_k_w_per_m_k": [0.173, 0.112, 0.155], "by_temperature_w_per_m_k": {"100 K": 0.133, "150 K": 0.14, "200 K": 0.144, "250 K": 0.145, "300 K": 0.146, "400 K": 0.147, "500 K": 0.148, "600 K": 0.148}}, "dielectric_response": {"method": "Perturbation theory in r²SCAN+rVV10 by our DFT code, on one shifted k-point, with the ions' part from the harmonic modes at Γ. One soft mode can dominate that part in a cell.", "known_error": "These weren't checked against measurements, and defect levels in a quenched cell's gap can inflate them. In 99 chalcogenide cells the electronic constant was a median 6% above that of a method in VASP, and the static one 9%. In this cell, the program warned that the k-points may be too few for this response.", "electronic_dielectric_constant": 8.67, "static_dielectric_constant": 15.8, "mean_born_charges_e": {"Ge": 2.55, "S": -1.58, "Sb": 2.69, "Se": -1.29}}, "run_times": ["r²SCAN+rVV10 relaxation, perturbation theory with a field and Allen–Feldman sums in our DFT code (100 atoms): 988 s on 16 vCPUs (AMD EPYC)."]}